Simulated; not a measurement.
{"formula": "Ni2S", "space_group": "Cmc2_1", "property": "orbital make-up of the electronic states", "method": {"name": "r²SCAN, with Löwdin's projections of the states", "program": "our DFT code", "known_error": "In our tests on 61 crystals, our DFT code and VASP agreed within 0.05 eV on a centre and 1 point on a share nine times in ten, but another choice of orbitals often changes a share by 10 to 60% of itself, and typically moves a centre by 0.1 eV, or by 0.3 for an early metal's d and 0.7 for a metal's p."}, "notes": ["Our DFT code projects the states on free atoms' orbitals, made orthogonal by Löwdin's method, and our own script averages over energy, so counts and shares are approximate.", "A shell's centre is the mean energy of the middle 80% of its filled states, over all its element's atoms, and its marks are the means around their 10% and 90% points. Its count includes its share of the bonds, so a formally empty shell has one too.", "Energies are from the Fermi level, and states are counted down to −12 eV, or −17 for S 3p. A shell may have gaps between its marks, so its centre is a mean and needn't be a level. Weight in a distant band can pull a mark far out, and the centre too.", "Densities of states are of both spins, and are converged to about 5%, except beside narrow peaks and in dips. Those at the Fermi level are averaged over about 0.1 eV, so beside a steep edge they take in its tail.", "The rest of the states lies in shells that aren't named, such as most elements' outer s, or in no orbital, as between the atoms. Most metals' empty p shells aren't projected on, so their neighbours' counts and shares take in part of that weight."], "values": {"filled_shells": {"Ni 3d": {"electrons_per_atom": 8.9, "centre_eV": -2.18, "lower_mark_eV": -4.4, "upper_mark_eV": -0.9}, "S 3p": {"electrons_per_atom": 4.6, "centre_eV": -6.61, "lower_mark_eV": -8.2, "upper_mark_eV": -3.0}}, "states_at_the_fermi_level_per_eV_per_atom": 0.56, "mean_states_per_eV_per_atom_in_ranges_from_the_fermi_level": {"−1.5 to 0 eV": 1.13, "−0.3 to 0 eV": 0.44, "0 to 0.3 eV": 0.6, "0 to 1.5 eV": 0.45}, "shares_at_the_fermi_level_percent": {"Ni 3d": 74, "S 3p": 18, "the rest": 8}, "states_at_the_fermi_level_per_eV_per_atom_of_its_element": {"Ni 3d": 0.61, "S 3p": 0.3}}, "structure": {"cell": {"a": 3.279, "b": 11.65, "c": 4.057}, "sites": [["Ni", "4a", 0, 0.0638, 0], ["Ni", "4a", 0, 0.2803, 0.2151], ["S", "4a", 0, 0.1235, 0.5032]], "relaxed_in": "r²SCAN", "starting_structure": "a calculated one from the Alexandria database"}, "ground_state": {"method": "r²SCAN", "program": "our DFT code", "energy_above_hull_meV_per_atom": 71, "magnetic_order": "none"}, "notes_on_the_results": {"notes": ["Within 1.5 eV of the Fermi level the density of states, per eV and atom and averaged over about 0.1 eV, is highest (2.50) at the lower end of that range. Within 1.5 eV of the Fermi level it is lowest (0.027) at +1.35 eV."]}, "run_times": {"this_property": ["Our DFT code, r²SCAN single point with density of states (6 atoms, 1,089 k-points, 7,056-point k-mesh for the density of states): 41 s on 16 vCPUs (Intel Xeon)."]}}